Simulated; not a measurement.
{"formula": "Zr2N2S", "space_group": "P-3m1", "property": "spin–orbit splittings at the band edges", "method": {"name": "r²SCAN with spin–orbit coupling", "program": "dft", "known_error": "In our tests on 11 semiconductors with no atom heavier than tellurium, r²SCAN's split-off energies were typically 5% under the measured ones (in Carrier and Wei, arXiv:cond-mat/0403409), while its gaps are usually too narrow, and its spin splittings have had only one test against measurement (Sakano et al., arXiv:1205.3005)."}, "notes": ["The bands, and so the gap, were made self-consistent with spin–orbit coupling, with no atom moved.", "The crystal has an inversion, which with time reversal keeps every level twofold, so no band's spins are split.", "The remaining notes are on the crystal's structure and ground state.", "A real form can lie above another if it is made at high pressure or temperature. DFT can also misrank two forms, as r²SCAN puts rutile above anatase, and hcp Co above bcc."], "structure": {"cell": {"a": 3.618, "c": 6.439}, "sites": [["Zr", "2d", "1/3", "2/3", 0.296], ["N", "2d", "1/3", "2/3", 0.6342], ["S", "1a", 0, 0, 0]], "relaxed_in": "r²SCAN", "starting_structure": "a measured one from the Crystallography Open Database"}, "values": {"r²SCAN_gap_without_the_coupling_eV": 0.89, "r²SCAN_gap_with_the_coupling_eV": 0.89, "valence_top_at": "Γ", "conduction_bottom_at": "K", "valence_spin_splitting_meV": 0, "valence_spin_splitting_coefficient_α_eV_Å": 0, "conduction_spin_splitting_meV": 0, "conduction_spin_splitting_coefficient_α_eV_Å": 0}, "measured": ["Measured on Zr2SN2 (P63/mmc): optical gap 2.9 eV (film, nanostructure, 99 nm, ellipsometry)."], "ground_state": {"method": "r²SCAN", "program": "dft", "energy_above_hull_meV_per_atom": 11, "magnetic_order": "none"}, "notes_on_the_results": {"notes": ["Without the coupling, neither edge is a threefold level that lies clear of the other bands, so no split-off energy is given.", "The remaining notes are on the crystal's structure and ground state.", "The crystal lies 11 meV per atom above another structure of this formula, a measured one (COD 4124514) in space group P6_3/mmc.", "At its size, the gap in r²SCAN is typically 20 to 40% too narrow, by our tests, and can be under half the real one."]}, "run_times": {"this_property": ["r²SCAN+SOC single point with band energies (5 atoms, 196 k-points, with a search for the band edges over many further k-points): 4 s on 16 vCPUs (AMD EPYC)."]}}